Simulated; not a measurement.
{"formula": "K2ZnSi", "space_group": "Cmcm", "property": "spin–orbit splittings at the band edges", "method": {"name": "r²SCAN with spin–orbit coupling", "program": "dft", "known_error": "In our tests on 11 semiconductors with no atom heavier than tellurium, r²SCAN's split-off energies were typically 5% under the measured ones (in Carrier and Wei, arXiv:cond-mat/0403409), while its gaps are usually too narrow, and its spin splittings have had only one test against measurement (Sakano et al., arXiv:1205.3005)."}, "notes": ["The bands, and so the gap, were made self-consistent with spin–orbit coupling, with no atom moved.", "The crystal has an inversion, which with time reversal keeps every level twofold, so no band's spins are split.", "Coordinates of k are in the reciprocal axes of the conventional cell."], "structure": {"cell": {"a": 10.407, "b": 7.749, "c": 6.054}, "sites": [["K", "8g", 0.168, 0.3564, 0.25], ["Zn", "4a", 0, 0, 0], ["Si", "4c", 0, 0.7679, 0.25]], "relaxed_in": "r²SCAN", "starting_structure": "a calculated one from the Alexandria database"}, "values": {"r²SCAN_gap_without_the_coupling_eV": 0.54, "r²SCAN_gap_with_the_coupling_eV": 0.54, "valence_top_at": "zone-boundary point k = (1, 0, 0)", "conduction_bottom_at": "near k = (0, 0.08, 0)", "valence_spin_splitting_meV": 0, "valence_spin_splitting_coefficient_α_eV_Å": 0, "conduction_spin_splitting_meV": 0, "conduction_spin_splitting_coefficient_α_eV_Å": 0}, "ground_state": {"method": "r²SCAN", "program": "dft", "energy_above_hull_meV_per_atom": 0, "magnetic_order": "none"}, "notes_on_the_results": {"notes": ["Without the coupling, neither edge is a threefold level that lies clear of the other bands, so no split-off energy is given.", "The remaining notes are on the crystal's structure and ground state.", "At its size, the gap in r²SCAN is typically 20 to 40% too narrow, by our tests, and can be under half the real one."]}, "run_times": {"this_property": ["r²SCAN+SOC single point with band energies (8 atoms, 72 k-points, with a search for the band edges over many further k-points): 14 s on 16 vCPUs (Intel Xeon)."]}}